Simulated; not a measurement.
{"formula": "Cr4As3", "space_group": "Cm", "property": "orbital make-up of the electronic states", "method": {"name": "r²SCAN, with Löwdin's projections of the states", "program": "our DFT code", "known_error": "In our tests on 61 crystals, our DFT code and VASP agreed within 0.05 eV on a centre and 1 point on a share nine times in ten, but another choice of orbitals often changes a share by 10 to 60% of itself, and typically moves a centre by 0.1 eV, or by 0.3 for an early metal's d and 0.7 for a metal's p."}, "notes": ["Our DFT code projects the states on free atoms' orbitals, made orthogonal by Löwdin's method, and our own script averages over energy, so counts and shares are approximate.", "A shell's centre is the mean energy of the middle 80% of its filled states, over all its element's atoms, and its marks are the means around their 10% and 90% points. Its count includes its share of the bonds, so a formally empty shell has one too.", "Energies are from the Fermi level, and states are counted down to −17 eV. A shell may have gaps between its marks, so its centre is a mean and needn't be a level. Weight in a distant band can pull a mark far out, and the centre too.", "Densities of states are of both spins, and are converged to about 5%, except beside narrow peaks and in dips. Those at the Fermi level are averaged over about 0.1 eV, so beside a steep edge they take in its tail.", "The rest of the states lies in shells that aren't named, such as most elements' outer s, or in no orbital, as between the atoms. Most metals' empty p shells aren't projected on, so their neighbours' counts and shares take in part of that weight.", "The remaining notes are on the crystal's structure and ground state.", "r²SCAN puts the magnetic metals Cr, Fe and Co too low in energy beside many of their compounds, so one that has been made can seem unstable, most of all where that element is among its competing phases.", "r²SCAN can give a metal moments that are too large, or that the real one lacks, and can choose the wrong order.", "r²SCAN's large moments on Cr made several metals' volumes over 5% too large in our tests."], "caution": "The crystal's structure or ground state is in some doubt; see the notes after the results.", "values": {"filled_shells": {"Cr 3d": {"electrons_per_atom": 5.0, "centre_eV": -2.4, "lower_mark_eV": -4.8, "upper_mark_eV": -0.8}, "As 4s": {"electrons_per_atom": 1.6, "centre_eV": -11.72, "lower_mark_eV": -12.7, "upper_mark_eV": -8.5}, "As 4p": {"electrons_per_atom": 3.9, "centre_eV": -3.8, "lower_mark_eV": -5.9, "upper_mark_eV": -1.4}}, "states_at_the_fermi_level_per_eV_per_atom": 0.36, "mean_states_per_eV_per_atom_in_ranges_from_the_fermi_level": {"−1.5 to 0 eV": 0.62, "−0.3 to 0 eV": 0.4, "0 to 0.3 eV": 0.51, "0 to 1.5 eV": 0.6}, "shares_at_the_fermi_level_percent": {"Cr 3d": 73, "As 4p": 20, "As 4s": 2, "the rest": 5}, "states_at_the_fermi_level_per_eV_per_atom_of_its_element": {"Cr 3d": 0.46, "As 4s": 0.02, "As 4p": 0.17}}, "structure": {"cell": {"a": 13.219, "b": 3.666, "c": 9.671, "beta": 103.65}, "sites": [["Cr", "2a", 0, 0, 0], ["Cr", "2a", 0.0006, 0, 0.5097], ["Cr", "2a", 0.2229, 0, 0.6539], ["Cr", "2a", 0.3509, 0, 0.0442], ["Cr", "2a", 0.4364, 0, 0.7726], ["Cr", "2a", 0.5668, 0, 0.214], ["Cr", "2a", 0.6567, 0, 0.9545], ["Cr", "2a", 0.7756, 0, 0.3351], ["As", "2a", 0.0716, 0, 0.7779], ["As", "2a", 0.1889, 0, 0.1516], ["As", "2a", 0.3604, 0, 0.5063], ["As", "2a", 0.6364, 0, 0.4848], ["As", "2a", 0.8137, 0, 0.8388], ["As", "2a", 0.936, 0, 0.2311]], "relaxed_in": "r²SCAN", "starting_structure": "a calculated one from the Alexandria database"}, "ground_state": {"method": "r²SCAN", "program": "our DFT code", "energy_above_hull_meV_per_atom": 40, "magnetic_order": "antiferromagnetic"}, "notes_on_the_results": {"notes": ["Within 1.5 eV of the Fermi level the density of states, per eV and atom and averaged over about 0.1 eV, is highest (1.18) at −1.45 eV. Within 1.5 eV of the Fermi level it is lowest (0.35) at −0.05 eV.", "The remaining notes are on the crystal's structure and ground state.", "The crystal's relaxation began in space group C2/m with 14 atoms in the primitive cell, and didn't keep that symmetry.", "An estimate puts this formula's other structure higher. It rests on a stored DFT result in our DFT code's r²SCAN.", "Against the structure on which the magnetic orders were first compared, the lowest one's relaxation strains the crystal by up to 3.5% and shifts atoms by up to 0.11 Å."]}, "run_times": {"this_property": ["Our DFT code, r²SCAN single point with density of states (28 atoms, 10×10×10 k-mesh, 19×19×19 k-mesh for the density of states, spin-polarised): 2.0 h on 32 vCPUs (Intel Xeon)."]}}